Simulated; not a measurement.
{"formula": "Ba2FeS3", "space_group": "Pnma", "property": "band gap and magnetic moments under pressure", "method": {"name": "r²SCAN+rVV10, from cells of slightly less and more volume with the shape and atoms relaxed, at 0 K", "program": "dft", "known_error": "In our tests of r²SCAN on nine mostly stiff crystals without moments, the gap's dE/d ln V was on average 1.0 eV from the measured one and its dE/dP 7 meV per GPa, though a soft crystal's error per GPa can be many times that, and those tests say nothing of a magnet's slopes."}, "notes": ["The remaining notes are on the crystal's structure and ground state.", "r²SCAN's large moments can open a gap in a chalcogenide or pnictide of Fe, Co or Ni that is really a metal, as FeSe is, though a real gap may also be over twice as wide.", "r²SCAN+rVV10 can choose the wrong magnetic order, or give one to a crystal that really has none.", "r²SCAN puts the magnetic metals Cr, Fe and Co too low in energy beside many of their compounds, so this crystal's energy above the hull may be too high."], "caution": "Some of these results are doubtful; see the notes after them.", "values": {"gap_slope_with_pressure_meV_per_GPa": -13.4, "gap_slope_with_log_volume_eV": 0.68, "least_direct_gap_slope_with_log_volume_eV": 0.57, "log_moment_slope_with_log_volume": 0.16, "hydrostatic_bulk_modulus_GPa": 50.5}, "structure": {"cell": {"a": 12.132, "b": 4.218, "c": 12.316}, "sites": [["Ba", "4c", 0.0109, 0.25, 0.1735], ["Ba", "4c", 0.1737, 0.25, 0.5232], ["Fe", "4c", 0.2562, 0.25, 0.8032], ["S", "4c", 0.1357, 0.25, 0.9474], ["S", "4c", 0.2723, 0.25, 0.2171], ["S", "4c", 0.4394, 0.25, 0.8598]], "relaxed_in": "r²SCAN+rVV10", "starting_structure": "a calculated one from the Open Quantum Materials Database"}, "ground_state": {"method": "r²SCAN+rVV10", "program": "dft", "energy_above_hull_meV_per_atom": 10, "band_gap_eV": 0.78, "magnetic_order": "antiferromagnetic"}, "notes_on_the_results": {"notes": ["With 2% less and more volume (steps of 0.02 in ln V), and the shape and atoms relaxed, in the same magnetic order, the pressure changes by +1.05 and −0.97 GPa, which is a bulk modulus of 50.5 GPa. Each 1% of volume changes a by 0.34%, b by 0.38% and c by 0.28%.", "The r²SCAN+rVV10 gap changes by −15 meV when squeezed and by +12 meV when stretched, so dE/d ln V is 0.68 eV and dE/dP is −13.4 meV per GPa.", "The least direct gap changes by −11 meV when squeezed and by +11 meV when stretched, so its dE/d ln V is 0.57 eV and its dE/dP is −11.2 meV per GPa.", "The integral of the spin density's size, which is 0.65 μB per atom, changes by −0.33% when squeezed and by +0.31% when stretched, so d ln m/d ln V is 0.16.", "A slope of under 1 eV in the volume is within the method's error, so even its sign is unsure."]}, "run_times": {"this_property": ["r²SCAN+rVV10 relaxation in a fixed cell, 7 runs (48 atoms, 45 k-points, spin-polarised): from 61 s (1 step) to 2.2 min (4 steps) on 16 vCPUs (AMD EPYC), summing to 11 min.", "r²SCAN+rVV10 single point with band energies, 3 runs (48 atoms, 45 k-points, spin-polarised): from 62 s to 98 s (both of those: bands at 18 k-points) on 16 vCPUs, summing to 4.0 min.", "Together these used 4.0 vCPU-hours."]}}